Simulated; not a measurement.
{"formula": "Ca4Sb2O", "space_group": "I4/mmm", "property": "point defect", "of": {"defect": "O vacancy"}, "method": {"name": "DD-RSH-CAM supercell at one k-point, with the atoms held where r²SCAN+rVV10 left them after a search in PBEsol, and corrected for its size", "program": "Our DFT code for the hybrid's energies, with VASP 6.6.1 for the search and the defect's orbitals, our DFT code for the band gap and the permittivities, and pydefect 0.10.1 for the correction", "known_error": "Seven anion vacancies' levels were 0.2 eV from measured ones on average. Those checks against measurement, and any on this hybrid's levels in the notes, took its energies from VASP, and weren't repeated with our DFT code's, which are used here."}, "notes": ["Charges from +2 to 0 were calculated, in a supercell of 49 atoms whose images lie 10.4 Å apart. There, at one mean-value k-point, away from Γ, VASP relaxed five defect structures with PBEsol, and then, with r²SCAN+rVV10, the best at each charge that the defect held. A relaxation stops, often at its first step in the second functional, once it is predicted to gain under 4 meV more in the first or 8 meV in the second, and that gain is counted. One that runs out of steps may have up to 50 meV left. The size correction (after Kumagai and Oba) uses a static permittivity of 17 to 33 by axis.", "In our tests on nine oxides of Zn, Cd or main-group metals, DD-RSH-CAM's gap was always wider than the measured one, by 0.7 eV on average. So this gap may be too wide, and levels may lie nearer one edge or both than is given.", "The remaining notes are on the crystal's structure and ground state.", "The gap in r²SCAN+rVV10 is typically 20 to 30% too narrow, by our tests.", "With spin–orbit coupling a gap in r²SCAN+rVV10 is usually too narrow, so it needn't be nearer the real one than the gap without."], "caution": "Some of these results are doubtful; see the notes after them.", "values": {"host_band_gap_eV": 1.73, "stable_charges": [2, 1, 0], "further_charges_may_be_stable": true, "transition_levels": [{"charges": "+2/+1", "above_valence_band_eV": 0.06, "below_conduction_band_eV": 1.67}, {"charges": "+1/0", "above_valence_band_eV": 1.1, "below_conduction_band_eV": 0.63}]}, "structure": {"cell": {"a": 4.668, "c": 16.212}, "sites": [["Ca", "4c", 0, 0.5, 0], ["Ca", "4e", 0, 0, 0.1651], ["Sb", "4e", 0, 0, 0.3607], ["O", "2a", 0, 0, 0]], "relaxed_in": "r²SCAN+rVV10", "starting_structure": "a measured one from the Crystallography Open Database"}, "ground_state": {"method": "r²SCAN+rVV10", "program": "our DFT code", "energy_above_hull_meV_per_atom": 0, "magnetic_order": "none"}, "notes_on_the_results": {"notes": ["VASP then ran DD-RSH-CAM on three of the defect's structures and on the perfect cell, with the atoms held. Those are the states that were stable in r²SCAN or might become so, and the hybrid hasn't tested any other charge. The valence-band top is the perfect cell's highest level, moved by r²SCAN's step from its k-point to the true top, and the gap of 1.7 eV is DD-RSH-CAM's by our DFT code. These values leave out spin–orbit coupling, which narrows the ground state's gap by 0.18 eV. DD-RSH-CAM's share of exact exchange falls from 100% at short range to 13% at long range, which is the inverse of the crystal's electronic permittivity, and is half way between at 0.4 Å. Our DFT code then ran each of VASP's DD-RSH-CAM supercells again, with its own PAW files, starting from VASP's spins, and sought no other spin. The hybrid's energies and forces, the potentials for its size corrections and the perfect cell's levels are all our DFT code's. VASP's runs give only the shapes and heights of the defect's orbitals, which decide whether a state counts, and the atoms' shares of the spin.", "As the Fermi level rises through the gap, the defect's charge goes from +2 to +1, then 0. (+2/+1) lies 0.06 eV above the valence-band top and 1.67 eV below the conduction-band bottom. (+1/0) lies 1.10 eV above the valence-band top and 0.63 eV below the conduction-band bottom. No negative state was found to be stable in the gap.", "Counting from the valence-band top, the study from r²SCAN+rVV10's energies, in HSE06's gap of 1.5 eV, has (+1/0) at 1.00 eV. That puts (+1/0) 0.55 eV below HSE06's conduction-band bottom.", "At a charge of +2, its 6 nearest Ca (at first 2.33 to 2.68 Å away) move about 0.2 Å outwards. At a charge of +1, with one unpaired electron and 73% of the atoms' spin on six Ca, its 6 nearest Ca (at first 2.33 to 2.68 Å away) move about 0.15 Å outwards. At a charge of 0, its 6 nearest Ca (at first 2.33 to 2.68 Å away) move about 0.1 Å outwards.", "No run was made at a negative charge, since the search stops where PBEsol shows no level of the defect's own for more electrons, so such a state isn't ruled out. That near the valence-band top, and at so high a charge, (+2/+1) may not lie in the gap at all, given the error of the correction for the cell's size."]}, "run_times": {"this_property": ["Our DFT code, r²SCAN DFPT permittivity and Born charges with their ground state (7 atoms, 100 k-points, 600-point k-mesh for the density and further k-points of its own for the field's response): 87 s on 4 vCPUs (Intel Xeon Platinum 8259CL).", "Our DFT code, RPA@r²SCAN dielectric matrix at one q-point with its ground state (7 atoms, 9 k-points, 737 empty bands, 150 eV screening cutoff): 12 s on 16 vCPUs (Intel Xeon).", "Our DFT code, DD-RSH-CAM single point (7 atoms, 147 k-points): 36 s on 16 vCPUs (AMD EPYC).", "Our DFT code, DD-RSH-CAM's screened stand-in single point with band energies (7 atoms, 147 k-points, bands at 2 k-points): 73 s on 16 vCPUs (Intel Xeon).", "Our DFT code, r²SCAN single point, 2 runs (7 atoms): 6 s (75 k-points) and 7 s (243 k-points) on 4 vCPUs (Intel Xeon Platinum 8488C).", "Our DFT code, r²SCAN single point with band energies, 5 runs (7 atoms, 75 k-points): from 4 s (bands at 5 k-points) to 8 s (bands at 55 k-points) on 4 vCPUs, summing to 29 s.", "Our DFT code, HSE06 single point with band energies (7 atoms, 147 k-points, bands at 2 k-points): 58 s on 16 vCPUs (AMD EPYC).", "Our DFT code, r²SCAN single point with band energies (7 atoms, 147 k-points, bands at 4 k-points): 7 s on 4 vCPUs (AMD EPYC).", "Our DFT code, r²SCAN DFPT Γ-point phonons, permittivity and Born charges with their ground state (7 atoms, 100 k-points, 600-point k-mesh for the density and further k-points of its own for the field's response): 37 s on 16 vCPUs (AMD EPYC).", "pydefect, finite-size charge corrections, 9 runs: 2 to 4 s each on 4 vCPUs (AMD EPYC), summing to 24 s.", "Our DFT code, DD-RSH-CAM single point of a supercell, 4 runs (1 k-point): from 6.6 min (49 atoms) to 14 min (48 atoms, spin-polarised) on 4 vCPUs (Intel Xeon), summing to 40 min.", "Its runs, timed or not, include those on the perfect crystal, and the semilocal search for the defect's structures."]}}